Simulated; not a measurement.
{"formula": "CdS", "space_group": "R3m", "property": "electric field gradients and quadrupole couplings", "method": {"name": "r²SCAN+rVV10", "program": "dft", "known_error": "In our tests on 74 crystals, 83 quadrupole couplings of various elements lay typically 10% from the measured ones, and within 25% four times in five, though small ones can be far off."}, "notes": ["The gradients are for atoms at rest. Vzz is the tensor's principal value of largest size. A coupling is the size of eQVzz/h, for the isotope's tabulated quadrupole moment Q (Stone, IAEA, INDC(NDS)-0833, 2021). A site's number counts its element's sites in the structure's order.", "The remaining notes are on the crystal's structure and ground state.", "The gap in r²SCAN+rVV10 is typically 20 to 30% too narrow, by our tests."], "structure": {"cell": {"a": 4.14, "c": 40.48}, "sites": [["Cd", "3a", 0, 0, 0], ["Cd", "3a", 0, 0, 0.1667], ["Cd", "3a", 0, 0, 0.4167], ["Cd", "3a", 0, 0, 0.5833], ["S", "3a", 0, 0, 0.0626], ["S", "3a", 0, 0, 0.2293], ["S", "3a", 0, 0, 0.4794], ["S", "3a", 0, 0, 0.646]], "relaxed_in": "r²SCAN+rVV10", "starting_structure": "a calculated one from the Alexandria database"}, "values": {"sites": {"Cd1": {"Vzz_1e21_V_per_m2": 0.23, "asymmetry": 0.0}, "Cd2": {"Vzz_1e21_V_per_m2": 0.079, "asymmetry": 0.0}, "Cd3": {"Vzz_1e21_V_per_m2": 0.017, "asymmetry": 0.0}, "Cd4": {"Vzz_1e21_V_per_m2": 0.31, "asymmetry": 0.0}, "S1": {"Vzz_1e21_V_per_m2": -0.034, "asymmetry": 0.0, "Vzz_axis": "along c (towards a neighbouring Cd)", "isotope": "33S", "quadrupole_coupling_size_MHz": 0.058, "highest_NQR_line_MHz": 0.029}, "S2": {"Vzz_1e21_V_per_m2": 0.035, "asymmetry": 0.0, "Vzz_axis": "along c (towards a neighbouring Cd)", "isotope": "33S", "quadrupole_coupling_size_MHz": 0.059, "highest_NQR_line_MHz": 0.029}, "S3": {"Vzz_1e21_V_per_m2": 0.126, "asymmetry": 0.0, "Vzz_axis": "along c (towards a neighbouring Cd)", "isotope": "33S", "quadrupole_coupling_size_MHz": 0.212, "highest_NQR_line_MHz": 0.106}, "S4": {"Vzz_1e21_V_per_m2": -0.118, "asymmetry": 0.0, "Vzz_axis": "along c (towards a neighbouring Cd)", "isotope": "33S", "quadrupole_coupling_size_MHz": 0.198, "highest_NQR_line_MHz": 0.099}}}, "ground_state": {"method": "r²SCAN+rVV10", "program": "dft", "energy_above_hull_meV_per_atom": 0, "magnetic_order": "none"}, "notes_on_the_results": {"notes": ["By Löwdin's projections, S2's p orbital along the axis of Vzz holds 1.75 electrons, and the two across it 1.75 each on average; S3's p orbital along the axis of Vzz holds 1.75 electrons, and the two across it 1.75 each on average; S4's p orbital along the axis of Vzz holds 1.75 electrons, and the two across it 1.75 each on average. These counts move charge from anions to cations, so they compare only between sites with like neighbours, and to about 0.03 electron. In our tests an imbalance of under 0.2 electron followed the gradient poorly."]}, "run_times": {"this_property": ["r²SCAN+rVV10 single point with electric field gradients (8 atoms, 196 k-points): 18 s on 4 vCPUs (AMD EPYC).", "r²SCAN+rVV10 single point (8 atoms, 196 k-points): 26 s on 4 vCPUs (AMD EPYC).", "Together these used 2.9 vCPU-minutes."]}}